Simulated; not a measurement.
{"formula": "SnMoF6", "space_group": "C2/m", "property": "surface energy and band edges", "of": {"face": "(1 0 0)", "terminations": ["F, with 2 F at 1.40 Å beneath it as cut", "F, with 2 F at 1.39 Å beneath it as cut"]}, "method": {"name": "r²SCAN+U (U = 2.7 eV on Mo) on a slab", "program": "dft"}, "notes": ["The cut breaks 5.5 Sn–F (2.33 Å) bonds per nm², for the two new faces together.", "The slab's two sides differ, so its energy and stress are their means, and any pair of numbers is in the order of the terminations.", "In the slab, the orbitals that have a U started from the crystal's own filling. The free atoms were slightly shaken. The outer ions' other fillings weren't searched, and one may lie lower.", "The slab is bare and stoichiometric. A learned potential (PET-OMat) chose its cut and starting positions, from which r²SCAN+U relaxed it.", "The values leave out spin–orbit coupling.", "The remaining notes are on the crystal's structure and ground state.", "The gap in r²SCAN+U may be too narrow, but a U on Mo or W can also open a gap in a crystal that is really a metal.", "r²SCAN+U can choose the wrong magnetic order, or give one to a crystal that really has none.", "With a U, an order of the d orbitals can distort a crystal far more than it really does."], "caution": "Some of these results are doubtful; see the notes after them.", "values": {"mean_surface_energy_J_per_m2": null, "ionisation_energy_eV": null, "electron_affinity_eV": null}, "structure": {"cell": {"a": 10.063, "b": 6.146, "c": 5.895, "beta": 124.87}, "sites": [["Sn", "2a", 0, 0, 0], ["Mo", "2d", 0, 0.5, 0.5], ["F", "4i", 0.2717, 0, 0.1553], ["F", "8j", 0.0593, 0.2761, 0.3397]], "relaxed_in": "r²SCAN+U (U = 2.7 eV on Mo)", "starting_structure": "a calculated one, made by putting other elements into a structure from the Materials Project or the Crystallography Open Database and relaxing it with the learned potential PET-OMat", "slab": {"atoms": 24, "thickness_A": 12.4, "surface_cell": {"a": 5.89, "b": 6.15, "gamma": 90.0}}}, "ground_state": {"method": "r²SCAN+U", "program": "dft", "energy_above_hull_meV_per_atom": 144, "magnetic_order": "ferromagnetic", "kind_of_order_is_decided_in_this_method": false}, "notes_on_the_results": {"notes": ["The slab, or the cell that it's set against, may not have kept the crystal's state of spins and orbitals. More than 3.5 Å below the face, neighbouring atoms move 1.3 Å against each other as the slab relaxes, so it may no longer be a piece of this crystal. So its figures are unreliable, and none is given as a value.", "The remaining notes are on the crystal's structure and ground state.", "The crystal's relaxation moved far from the starting structure.", "The crystal's relaxation began in space group Fm-3m with 8 atoms in the primitive cell, and didn't keep that symmetry.", "The magnetic order is undecided, since the lowest states are too close to rank with confidence.", "The gap depends on the order: in r²SCAN+U and on the same k-points, another state, with opposed spins and no net moment, has a gap that is 0.13 eV wider."], "on_the_method": {"known_error": "None applies, since it gives no value."}}, "run_times": {"this_property": ["The learned potential PET-OMat, first guess at the structure, which DFT may not use (8 atoms): 11 s on 4 vCPUs (AMD EPYC).", "The learned potential PET-OMat, screening and relaxations of candidate slabs, 3 runs (at most 96 atoms): from 1.8 min (1 face) to 9.1 min (13 faces) on 16 vCPUs, summing to 13 min.", "r²SCAN+U relaxation in a fixed cell, 6 runs (spin-polarised): from 24 s (8 atoms, 96 k-points, 6 steps) to 4.5 min (24 atoms, 9 k-points, cell with vacuum, 26 steps) on 16 vCPUs, summing to 14 min.", "r²SCAN+U single point, 2 runs (8 atoms, 96 k-points, spin-polarised): 14 to 15 s each on 4 vCPUs (AMD EPYC).", "r²SCAN+U single point, 4 runs (spin-polarised): from 11 s (16 atoms, 40 k-points) to 76 s (48 atoms, 8 k-points, cell with vacuum) on 16 vCPUs (Intel Xeon), summing to 3.2 min.", "r²SCAN+U single point with band energies (8 atoms, 48 k-points, bands at 1 k-point, spin-polarised): 9 s on 4 vCPUs (AMD EPYC).", "HSE06 single point, 2 runs (8 atoms, 48 k-points, spin-polarised): 21 to 29 s each on 16 vCPUs (Intel Xeon).", "PBEsol+U single point, 2 runs (8 atoms, 16 k-points, spin-polarised): 5 to 7 s each on 4 vCPUs (AMD EPYC).", "PBEsol+U search for the lowest filling of the orbitals (8 atoms, 16 k-points, spin-polarised, light settings): 22 s on 4 vCPUs (AMD EPYC).", "Together these used 8.4 vCPU-hours.", "These runs were for 3 cuts of its faces together."]}}